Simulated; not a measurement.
{"formula": "CsPt2Se3", "space_group": "R-3m", "property": "Bader charges", "method": {"name": "r²SCAN+rVV10, with Bader's analysis of the density", "program": "our DFT code", "known_error": "In our tests on over 100 crystals, our DFT code's and VASP's mean charges of an element differed by 0.01 e in the median, and by about 0.3 e at most, in perchlorates, where our DFT code's match a calculation with all the electrons."}, "notes": ["Sites are numbered by element in the order of the structure's list, and are given only where an element's atoms differ by 0.05 e or more.", "A Bader charge is not an oxidation state: in a salt it's usually smaller, and in an alloy it also counts how the atoms share the space.", "Our own script averages the atoms' charges, and gives any maximum of the density on a bond between two like atoms of a non-metal or metalloid to those atoms.", "The values leave out spin–orbit coupling.", "The remaining notes are on the crystal's structure and ground state.", "The gap in r²SCAN+rVV10 is typically 20 to 30% too narrow, by our tests.", "With spin–orbit coupling a gap in r²SCAN+rVV10 is usually too narrow, so it needn't be nearer the real one than the gap without."], "structure": {"cell": {"a": 7.399, "c": 21.166}, "sites": [["Cs", "6c", 0, 0, 0.1995], ["Pt", "3a", 0, 0, 0], ["Pt", "9e", 0.5, 0, 0], ["Se", "18h", 0.1624, 0.8376, 0.6075]], "relaxed_in": "r²SCAN+rVV10", "starting_structure": "a calculated one from the Materials Project"}, "values": {"mean_charges_e": {"Cs": 0.8, "Pt": 0.01, "Se": -0.27}, "charges_of_unlike_sites_e": {"Pt1": 0.16, "Pt2": -0.04}, "mean_basin_volumes_Å3": {"Cs": 37.7, "Pt": 21.1, "Se": 28.7}}, "ground_state": {"method": "r²SCAN+rVV10", "program": "our DFT code", "energy_above_hull_meV_per_atom": 0, "magnetic_order": "none"}, "run_times": {"this_property": ["Our DFT code, r²SCAN+rVV10 single point with Bader charges (12 atoms, 5×5×5 k-mesh): 32 s on 4 vCPUs (AMD EPYC)."]}}